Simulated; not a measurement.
{"formula": "AgNiO2", "space_group": "P6_3/mmc", "property": "phonon-limited electrical resistivity", "method": {"name": "Harmonic phonons and their coupling to each spin's electrons by linear response in PBEsol, without spin–orbit coupling, and then the Boltzmann equation with the spins held in the ground state's order, whose result our own script scales to the converged plasma energies", "program": "dft", "known_error": "It leaves out magnons and disorder of the spins, and in our tests it gave 0.24 to 0.79 times the measured resistivities of seven magnets that are ordered at 300 K, and Fe's current a polarisation of 21%, against 77% measured in a film (arXiv:2412.20531)."}, "notes": ["The mesh of phonons stands for a supercell 12 Å wide.", "Magnons and disorder of the spins are left out. They add to the resistivity and mix the two spins' currents, the more so the nearer the ordering temperature is, which isn't calculated here.", "A magnet's phonons are interpolated plainly, with no correction from the mesh for the Fermi surface, which can put λ a fifth or more off.", "These numbers are for spins that are held in order, which can itself make directions differ. If the real crystal orders only below 300 K, or not at all, then at 300 K its current isn't polarised, and any disordered moments may scatter more than the phonons do.", "It's in PBEsol since we don't run r²SCAN's linear response on magnets.", "The remaining notes are on the crystal's structure and ground state.", "Without a U, r²SCAN can turn an insulating oxide or halide with moments into a metal.", "r²SCAN can give a metal moments that are too large, or that the real one lacks, and can choose the wrong order."], "caution": "Some of these results are doubtful; see the notes after them.", "values": {"resistivity_300K_microohm_cm": 150, "resistivity_by_axis_300K_microohm_cm": {"a": 130, "c": 200}, "current_weighted_mean_free_path_300K_nm": 1.6, "currents_spin_polarisation_towards_the_majority_percent": 0, "largest_size_of_that_polarisation_along_any_direction_percent": 39, "carriers_by_spin": {"majority": {"plasma_energy_eV": 2.6, "states_at_fermi_level_per_eV_per_atom": 0.4, "electron_phonon_coupling_lambda": 2.02, "transport_electron_phonon_coupling": 1.97}, "minority": {"plasma_energy_eV": 2.0, "states_at_fermi_level_per_eV_per_atom": 0.11, "electron_phonon_coupling_lambda": 1.29, "transport_electron_phonon_coupling": 1.15}}}, "structure": {"cell": {"a": 2.924, "c": 12.223}, "sites": [["Ag", "2c", "1/3", "2/3", 0.25], ["Ni", "2a", 0, 0, 0], ["O", "4f", "1/3", "2/3", 0.0797]], "relaxed_in": "r²SCAN", "starting_structure": "a calculated one from the Materials Project"}, "ground_state": {"method": "r²SCAN", "program": "dft", "energy_above_hull_meV_per_atom": 0, "magnetic_order": "ferromagnetic"}, "notes_on_the_results": {"notes": ["The values aren't for the structure given, but for the one to which it relaxes again in PBEsol, where its volume is 1.9% smaller. The moments within its atoms' spheres are 27% below the ground state's, and its net moment is 0.81 μB per formula unit, against the ground state's 1.00.", "The resistivity that is given without an axis is the inverse of the conductivity's mean over directions, any mean free path is a mean too, and each plasma energy a root mean square. The mean free path is so short that a real crystal's resistivity would begin to saturate.", "The current is shared between the spins by Ziman's formula, as if only phonons scattered, and no collision flipped a spin. Its polarisation is then 0% in the mean over directions, and runs from −39% to +14% with the direction.", "Any mean free path isn't scaled to the converged plasma energies, and its convergence wasn't checked. With an eighth of the points on the mesh for the Fermi surface, the resistivity differs by up to 2%. For a spin that carries much of the current, the density of states on the mesh for the Fermi surface is 6% below the converged one, so λ is probably about as much too low. The phonons' own mesh wasn't refined. At q = (0, 0, 0.5) and q = (0.5, 0, 0.5) in the reciprocal axes of the cell that is given, where a distortion would double the primitive cell, the phonons are merely interpolated, so an instability there could be missed.", "The remaining notes are on the crystal's structure and ground state.", "The Ni ions lie on a symmetry axis and, by a rough count from the net moment, may have their d level partly filled, and no run started from a Jahn–Teller distortion that alternates from ion to ion. So r²SCAN could have missed a gap that needs such a distortion, or an order of the orbitals or charges."]}, "run_times": {"this_property": ["PBEsol single point, 2 runs (8 atoms, spin-polarised): 6 s (128 k-points) and 18 s (1,156 k-points) on 4 vCPUs (AMD EPYC).", "PBEsol relaxation (8 atoms, 507 k-points, spin-polarised, 6 steps): 18 s on 4 vCPUs (AMD EPYC).", "PBEsol DFPT electron–phonon coupling with its ground state and Boltzmann resistivity (8 atoms, 432 k-points, 16-point q-mesh, 8,192-point fine k- and q-mesh, spin-polarised): 6.4 min on 60 vCPUs (Intel Xeon).", "Together these used 6.4 vCPU-hours."]}}